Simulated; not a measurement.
{"formula": "Tl4Dy3BiS8", "space_group": "R-3m", "property": "effective masses", "method": {"name": "r²SCAN+rVV10 without spin–orbit coupling or phonons, as the bare bands' conductivity masses, averaged over each edge's carriers at 300 K", "program": "Our DFT code and BoltzTraP2 26.3.1 (and our DFT code for the ground state's spin–orbit coupling)", "known_error": "We have no test with 4f electrons in the core, and in our tests on two lead chalcogenides, of whose gaps spin–orbit coupling takes much, masses without it were about four times the measured ones or more."}, "notes": ["A carrier's mass is the harmonic mean over directions.", "The distance to the next band is the least at one k-point, among the states within 0.1 eV of the edge.", "Real 4f levels, which are left out, can lie within the gap, and then take the place of a band edge.", "The calculated cell is nearly 4 copies of a smaller one. That folds the bands, so the next band can be the same one, brought from another wavevector.", "The remaining notes are on the crystal's structure and ground state.", "Dy is calculated as trivalent, with its 4f electrons held in the core, so their moment and levels are left out. Its PAW file is pslibrary's, regenerated with an added f projector that was set by agreement with VASP.", "Without spin–orbit coupling, the gap in r²SCAN+rVV10 of a compound of Pb, Bi or Po can be far wider than the real one, as it is in PbTe and Bi₂Te₃.", "With spin–orbit coupling a gap in r²SCAN+rVV10 is usually too narrow, so it needn't be nearer the real one than the gap without."], "caution": "Some of these results are doubtful; see the notes after them.", "structure": {"cell": {"a": 8.03, "c": 22.299}, "sites": [["Tl", "3a", 0, 0, 0], ["Tl", "9e", 0.5, 0, 0], ["Dy", "9d", 0.5, 0, 0.5], ["Bi", "3b", 0, 0, 0.5], ["S", "6c", 0, 0, 0.2331], ["S", "18h", 0.163, 0.837, 0.0989]], "relaxed_in": "r²SCAN+rVV10", "starting_structure": "a calculated one from the Alexandria database"}, "values": {"electron_mass_mₑ": 0.4, "electron_masses_by_direction_mₑ": {"in the ab plane": 0.44, "along c": 0.35}, "electron_density_of_states_mass_mₑ": 0.69, "effective_density_of_conduction_states_at_300_K_per_cm3": 1.4e+19, "distance_to_the_next_conduction_band_eV": 0.0, "hole_mass_mₑ": 0.39, "hole_masses_by_direction_mₑ": {"in the ab plane": 0.59, "along c": 0.23}, "hole_density_of_states_mass_mₑ": 0.42, "effective_density_of_valence_states_at_300_K_per_cm3": 6.7e+18, "distance_to_the_next_valence_band_eV": 0.81}, "ground_state": {"method": "r²SCAN+rVV10", "program": "Our DFT code, and our DFT code for spin–orbit coupling", "energy_above_hull_meV_per_atom": 1, "magnetic_order_without_4f_moments": "none"}, "notes_on_the_results": {"notes": ["Spin–orbit coupling, which is left out, takes much of r²SCAN+rVV10's gap, so the real masses may be far from these, and even several times lighter.", "Two bands meet at the conduction bottom, to within 5 meV.", "Spin–orbit coupling, which is left out, may take much of so narrow a gap or invert it, which would make these masses false.", "The remaining notes are on the crystal's structure and ground state.", "The earlier builds can't add it with PAW files that hold 4f electrons in the core. The two runs' gaps are 0.55 eV with the coupling and 1.21 eV without it, and the gap that is given adds that change to the ground state's own."]}, "run_times": {"this_property": ["Our DFT code, r²SCAN+rVV10 single point with band energies, 6 runs (16 atoms, 25 k-points): from 6 s (bands at 19 k-points) to 37 s (bands at 320 k-points) on 16 vCPUs (Intel Xeon), summing to 2.5 min.", "BoltzTraP2, band interpolation and Boltzmann transport (16 atoms, 4 bands, 449 irreducible k-points): 7 s on 4 vCPUs (AMD EPYC).", "Together these used 40 vCPU-minutes."]}}